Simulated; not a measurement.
{"formula": "C14H15ClN4O", "space_group": "P-1", "property": "band gap", "method": {"name": "HSE06, without phonons or spin–orbit coupling, but for the values that name the coupling", "program": "dft", "known_error": "In our tests on crystals of molecules or rare-gas atoms, HSE06's gap was 2 to 4.6 eV narrower than our G₀W₀'s and 3.8 narrower than one measured band gap, though 0.3 above one edge of absorption."}, "notes": ["HSE06's band edges were sought on its k-mesh, at points where the ground state's bands lie at or near their edges, and where its own levels pointed to a narrower gap. So a place that symmetry doesn't fix is usually taken from those bands, and is only rough.", "Coordinates of k are in the reciprocal axes of the conventional cell."], "structure": {"cell": {"a": 7.901, "b": 7.913, "c": 11.172, "alpha": 91.69, "beta": 107, "gamma": 91.54}, "sites": [["C", "2i", 0.0338, 0.231, 0.3392], ["C", "2i", 0.0408, 0.6087, 0.6434], ["C", "2i", 0.0516, 0.9342, 0.6652], ["C", "2i", 0.1767, 0.8842, 0.0814], ["C", "2i", 0.1737, 0.7159, 0.1138], ["C", "2i", 0.217, 0.2229, 0.3567], ["C", "2i", 0.2192, 0.9487, 0.4074], ["C", "2i", 0.23, 0.9284, 0.9781], ["C", "2i", 0.2255, 0.592, 0.0423], ["C", "2i", 0.2829, 0.8049, 0.9062], ["C", "2i", 0.2804, 0.6368, 0.9397], ["C", "2i", 0.3085, 0.1206, 0.6844], ["C", "2i", 0.3377, 0.2537, 0.7893], ["C", "2i", 0.3464, 0.8508, 0.7959], ["H", "2i", 0.0387, 0.5036, 0.3465], ["H", "2i", 0.1356, 0.9817, 0.1361], ["H", "2i", 0.1317, 0.6824, 0.1944], ["H", "2i", 0.2112, 0.286, 0.8034], ["H", "2i", 0.2285, 0.0597, 0.9526], ["H", "2i", 0.2217, 0.1688, 0.5989], ["H", "2i", 0.2228, 0.4604, 0.0662], ["H", "2i", 0.2567, 0.7297, 0.4979], ["H", "2i", 0.3221, 0.5407, 0.8846], ["H", "2i", 0.3693, 0.7364, 0.7468], ["H", "2i", 0.3974, 0.3672, 0.7629], ["H", "2i", 0.4269, 0.2123, 0.877], ["H", "2i", 0.4345, 0.089, 0.6689], ["H", "2i", 0.4475, 0.8476, 0.5055], ["H", "2i", 0.4729, 0.922, 0.8295], ["O", "2i", 0.1762, 0.589, 0.6122], ["N", "2i", 0.0439, 0.93, 0.3742], ["N", "2i", 0.2282, 0.9611, 0.709], ["N", "2i", 0.3109, 0.0889, 0.3873], ["N", "2i", 0.317, 0.8205, 0.4604], ["Cl", "2i", 0.3409, 0.4047, 0.3461]], "relaxed_in": "r²SCAN+rVV10", "starting_structure": "a measured one from the Crystallography Open Database"}, "values": {"band_gap_eV": 4.05, "gap_type": "indirect, but nearly direct", "valence_top_at": "near k = (−0.54, 0.4, 0.28)", "conduction_bottom_at": "zone-boundary point k = (0.5, 0, 0)", "least_direct_gap_eV": 4.07, "least_direct_gap_at": "zone-boundary point k = (−0.5, 0.5, 0.5)", "band_gap_with_spin_orbit_eV": 4.05}, "ground_state": {"method": "r²SCAN+rVV10", "program": "dft", "energy_above_hull_meV_per_atom": 226, "band_gap_eV": 3.22, "magnetic_order": "none"}, "notes_on_the_results": {"notes": ["Spin–orbit coupling doesn't change the gap in r²SCAN on this structure, and so is taken not to change HSE06's."]}, "run_times": {"this_property": ["HSE06 single point with band energies (70 atoms, 12 k-points, bands at 8 k-points): 55 s on 32 vCPUs (Intel Xeon).", "r²SCAN single point, 2 runs (70 atoms): 13 s (18 k-points) and 26 s (72 k-points) on 16 vCPUs (Intel Xeon).", "r²SCAN single point with band energies, 3 runs (70 atoms, 18 k-points): from 20 s (bands at 15 k-points) to 50 s (bands at 95 k-points) on 16 vCPUs (Intel Xeon), summing to 1.9 min.", "r²SCAN+SOC single point with band energies (70 atoms, 18 k-points, with a search for the band edges over many further k-points): 78 s on 16 vCPUs (Intel Xeon).", "Together these used 90 vCPU-minutes.", "Of these, the runs added for a study of the band edges with spin–orbit coupling (methods run: r²SCAN, r²SCAN+SOC) used 61 vCPU-minutes.", "A calculation may also rest on runs that weren't added for it."]}}